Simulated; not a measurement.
{"property": "binding energies and charge levels of a defect pair", "host": "β-Ga₂O₃", "formula": "Ga2O3", "space_group": "C2/m", "defect": "Si on a site of Ga next to Ti on a site of Ga", "symbol": "Si_Ga–Ti_Ga", "method": "The defects' values and the gaps are calculated by DFT, and not measured. The main ones are the hybrid HSE06's, with PBE0's and r²SCAN's beside them where those were obtained. The program is the DFT code, a plane-wave PAW code, at 420 eV, with one mean-value k-point in each supercell. In every functional the cell is held at r²SCAN's lattice, and the host's sites and the distances between them are r²SCAN's. At each charge r²SCAN relaxed many starts in the small cell (sites, bonds made or broken, spins and random moves), and the best of those in the main cell. HSE06 then relaxed the best few at the charges that might be stable, with further starts where a carrier might settle on one atom. PBE0, whose gap is wider, relaxed HSE06's lowest states again. Charged cells have Kumagai and Oba's correction (Phys. Rev. B 89, 195205), by our own code, with the static permittivity. Band edges are the perfect crystal's in the same functional, a hybrid's from a coarse mesh plus r²SCAN's change to a fine one, and they aren't shifted to the measured gap. As a check of the size, r²SCAN's lowest structures were relaxed again in the large cell. There is no spin–orbit coupling, dispersion term or vibrational energy. Each run's spin is collinear and fixed. Open shells with no net spin were tried only on dangling bonds in a covalent crystal, or where some moments had turned over by themselves. Holes on separate anions were mostly tried only with parallel spins, so their net spin is undecided.", "known_error": "Against 60 measured levels of pairs, most of them in Si and none a deep one in an oxide, this method's HSE06 missed by 0.09 eV on average and by at most 0.42, so close levels or spins may be in the wrong order, and 14 of the 60 came out metastable or at or beyond a band's edge. Against 18 measured binding energies HSE06 missed by 0.21 eV on average and by at most 0.74, nearly always binding too strongly. Other functionals' values weren't checked against measurements. Levels in wide-gap oxides and nitrides are probably less sure, since they move with the share of exact exchange. The large cell moved about 95% of r²SCAN's levels and bindings by 0.09 eV or less, though it tends to move a layered host's further. Searching 61 defects again, with three times the random moves, found a lower state in HSE06 for 5 of them, by 0.2 to 0.5 eV, and at 7 of 183 stable charges.", "definitions": "The two parts are nearest neighbours of their kinds of site, and an interstitial lies beside its partner or on an atom beside it. A binding energy is the separate parts' energy less the pair's, so it's positive where they attract. At a fixed charge the parts share it in the cheapest way that their counted states allow, which may leave a hole (h⁺) or an electron (e⁻) to the crystal. At a given Fermi level each has its own stable charge, and electrons come and go at that level. A neutral defect is the lowest of its neutral state and its charged ones with their carriers given to the crystal, at the band's edge or self-trapped. Each charge has the lowest sites, shape and spin that were found for it, so a level may join states on unlike sites. Levels are thermodynamic. Stable charges, structures and unlabelled values are HSE06's. A level at or just beyond an edge is of a localised state, and may lie inside the real gap, above all where HSE06's is too narrow. Another functional's values are for the same charges, from its own valence band, and may lie outside its own gap. They're left out where no such state was obtained in it, or its lowest isn't counted. A state isn't counted if a carrier has over 30% of its weight spread on the far half of the atoms, so shallow, hydrogen-like levels are missing, and such a donor or acceptor shows as charged across the gap. Nor is one in which the host breaks down at an extreme charge, by joining its anions with more holes than the parts bring or by further atoms leaving their sites, though most that have a milder charge's shape do count, as do most pairs with v_O at +2. Such states weren't searched in full. A state's energy is its cell's less the perfect cell's, with its electrons exchanged at the valence band's top and no reservoir for its atoms. Its nearest atoms are in Å from its middle. An atom's moment is the spin in its share of the cell, which can be a neighbour's dangling bond's. A small v is a vacancy.", "band_gap_eV": {"HSE06": 4.18, "PBE0": 4.9, "r2SCAN": 3.03}, "binding_energies": {"at_fixed_charge": [{"reaction": "Si_Ga(+1) + Ti_Ga(+1) → Si_Ga–Ti_Ga(+2)", "binding_eV": {"HSE06": -0.27, "PBE0": -0.27, "r2SCAN": -0.26, "r2SCAN_in_the_large_cell": -0.26}}, {"reaction": "Si_Ga(+1) + Ti_Ga(0) → Si_Ga–Ti_Ga(+1)", "binding_eV": {"HSE06": 0.02, "PBE0": 0.02, "r2SCAN": 0.02, "r2SCAN_in_the_large_cell": 0.02}}], "by_fermi_level_in_HSE06": [{"fermi_level": "the host's own trapped hole's", "reaction": "Si_Ga(+1) + Ti_Ga(+1) → Si_Ga–Ti_Ga(+2)", "binding_eV": {"HSE06": -0.27}}, {"fermi_level": "mid-gap", "reaction": "Si_Ga(+1) + Ti_Ga(+1) → Si_Ga–Ti_Ga(+2)", "binding_eV": {"HSE06": -0.27}}, {"fermi_level": "the conduction band's bottom", "reaction": "Si_Ga(+1) + Ti_Ga(0) → Si_Ga–Ti_Ga(+1)", "binding_eV": {"HSE06": 0.02}}], "between_neutral_defects_in_HSE06": {"binding_eV": {"HSE06": 0.02}, "with_their_carriers_in_the_crystal": ["Si_Ga–Ti_Ga(+1)", "Si_Ga(+1)"]}, "further_apart_in_r2SCAN": {"charge": 2, "about": "Some pairings beyond nearest neighbours, on the nearest pair's kinds of site, each relaxed once at its spin, with no search. A negative energy means that it's bound more strongly.", "pairings": [{"sites_apart_Å": 4.47, "energy_above_the_nearest_pair_eV": {"r2SCAN": -0.02}}]}}, "stable_charges_in_HSE06": [2, 1], "charge_transition_levels": [{"transition": "(+2/+1)", "above_valence_band_eV": {"HSE06": 3.24, "PBE0": 3.62, "r2SCAN": 2.71, "r2SCAN_in_the_large_cell": 2.71}, "below_conduction_band_in_HSE06_eV": 0.95}], "parts_alone": {"Si_Ga": {"stable_charges_in_HSE06": [1], "charge_transition_levels": []}, "Ti_Ga": {"stable_charges_in_HSE06": [1, 0], "charge_transition_levels": [{"transition": "(+1/0)", "above_valence_band_eV": {"HSE06": 3.52, "PBE0": 3.9, "r2SCAN": 2.99, "r2SCAN_in_the_large_cell": 2.99}, "below_conduction_band_in_HSE06_eV": 0.66}]}}, "states": [{"method": "HSE06", "charge": 2, "stable_for_fermi_levels_eV": [0.0, 3.24], "net_spin_μB": 0, "structure": "One Ti lies on a 6-fold site of Ga, with 6 O at 1.86 to 2.09 Å. One Si lies on a 4-fold site of Ga, with 4 O at 1.64 to 1.66 Å. Those two atoms are 3.31 Å apart.", "energy_eV": {"HSE06": 4420.131}, "of_which_Kumagai_Oba_correction_eV": 0.576, "nearest_atoms": ["Ti -1.63 0.00 0.28", "Si 1.63 0.00 -0.28", "O 1.19 0.00 -1.86", "O 2.50 -1.36 0.00", "O 2.50 1.36 0.01", "O 0.37 0.00 0.80", "O -1.34 1.48 -0.80", "O -1.33 -1.48 -0.81", "O -3.52 0.00 0.03", "O -1.75 1.46 1.77", "O -1.74 -1.46 1.77"], "next_state_found": {"method": "HSE06", "higher_by_eV": {"HSE06": 0.04}, "net_spin_μB": 0, "structure": "One Ti lies on a 6-fold site of Ga, with 6 O at 1.83 to 2.25 Å. One Si lies on a 4-fold site of Ga, with 4 O at 1.64 to 1.67 Å. Those two atoms are 3.51 Å apart."}}, {"method": "HSE06", "charge": 1, "stable_for_fermi_levels_eV": [3.24, 4.18], "net_spin_μB": 1, "structure": "One Si lies on a 4-fold site of Ga, with 4 O at 1.64 to 1.65 Å. One Ti lies on a 6-fold site of Ga, with 6 O at 1.96 to 2.14 Å. Those two atoms are 3.31 Å apart. Its largest moments, in μB, are 0.89 on Ti.", "energy_eV": {"HSE06": 4423.369}, "of_which_Kumagai_Oba_correction_eV": 0.141, "nearest_atoms": ["Si 1.62 0.00 -0.31", "Ti -1.62 0.00 0.31", "O 1.20 0.00 -1.89", "O 2.50 -1.37 -0.04", "O 2.51 1.36 -0.03", "O 0.40 0.00 0.80", "O -3.56 0.00 0.00", "O -1.29 1.59 -0.86", "O -1.28 -1.59 -0.86", "O -1.75 1.56 1.75", "O -1.74 -1.56 1.75"]}, {"method": "HSE06", "charge": 0, "stable_for_fermi_levels_eV": null, "net_spin_μB": 0, "structure": "One Si lies on a 4-fold site of Ga, with 4 O at 1.64 to 1.65 Å. One Ti lies on a 6-fold site of Ga, with 6 O at 1.95 to 2.10 Å. Those two atoms are 3.29 Å apart.", "energy_eV": {"HSE06": 4428.983}, "of_which_Kumagai_Oba_correction_eV": 0}], "search": {"charges_tried": [0, 1, 2, 3], "r2SCAN_relaxations_in_the_small_cell": 243, "r2SCAN_relaxations_in_the_main_cell": 12, "HSE06_relaxations": 5}, "host_crystal": {"lattice": "relaxed in r²SCAN", "primitive_cell_Å": ["0.0000 3.0389 0.0000", "-1.3883 0.0000 5.6397", "6.1273 -1.5195 0.0024"], "atoms_Å": ["Ga 0.7000 0.0000 1.6630", "Ga 4.0390 1.5195 3.9792", "Ga 3.9246 0.0000 1.0480", "Ga 0.8144 1.5195 4.5941", "O 1.1667 0.0000 3.4363", "O 3.5723 1.5195 2.2059", "O 2.0360 0.0000 0.3591", "O 2.7030 1.5195 5.2830", "O 5.0319 0.0000 4.2674", "O -0.2929 1.5195 1.3748"], "static_permittivity_in_r2SCAN_xx_yy_zz": [10.2, 10.4, 12.2], "supercells": {"small": {"atoms": 80, "nearest_image_Å": 9.5}, "main": {"atoms": 170, "nearest_image_Å": 12.6, "matrix": [[-2, -2, -1], [-4, 1, 0], [1, -1, -2]], "k_point": [0.23, -0.188, -0.083]}, "large": {"atoms": 340, "nearest_image_Å": 16.3}}}, "notes_on_the_results": {"notes_with_values_in_HSE06_unless_they_name_another_method": ["In HSE06 the host traps a hole by itself, 0.24 eV from the band's edge, so a further one that a defect holds no more than 0.05 eV deeper isn't counted."]}, "run_times": ["search of many r²SCAN relaxations, four at a time, in the small cell, 8 runs (80 atoms): 749 to 1,788 s each on 16 vCPUs (AMD EPYC).", "r²SCAN relaxation, in the main cell, 14 runs: 52 to 247 s each on 8 vCPUs (AMD EPYC, Intel Xeon).", "HSE06 band edges, in the primitive cell (10 atoms): 16 s on 32 vCPUs (AMD EPYC).", "r²SCAN band edges, in the primitive cell, 2 runs (10 atoms): 4 to 44 s each on 32 vCPUs (AMD EPYC).", "HSE06 relaxation, in the main cell, 6 runs: 7 to 15 s each on one H100.", "r²SCAN relaxation, in the large cell: 58 s on 32 vCPUs (AMD EPYC).", "r²SCAN relaxation, in the large cell, 2 runs: 7 to 10 s each on one H100.", "PBE0 relaxation, in the main cell, 3 runs: 6 to 10 s each on one H100.", "PBE0 band edges, in the primitive cell (10 atoms): 13 s on 32 vCPUs (AMD EPYC)."]}